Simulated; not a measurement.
{"formula": "Sc3Ni2Zn", "space_group": "P4/mmm", "property": "plasma frequency and Fermi velocity", "method": {"name": "r²SCAN", "program": "The DFT code and BoltzTraP2 26.3.1", "known_error": "In our tests on 28 metals, its plasma frequencies missed the measured ones by 13% in the median and were mostly too high, most of all in the magnets Fe and FeSn, at 1.7 and 2.6 times the measured."}, "notes": ["BoltzTraP2 interpolated the bands from 484 irreducible k-points. The sums over the Fermi surface are at 300 K, without spin–orbit coupling. The plasma frequency is Drude's, unscreened. All electrons are taken to have one mean free path λ, which isn't calculated. Correlations that make electrons heavier are left out."], "structure": {"cell": {"a": 3.2, "c": 9.682}, "sites": [["Sc", "1a", 0, 0, 0], ["Sc", "2g", 0, 0, 0.3174], ["Ni", "2h", 0.5, 0.5, 0.161], ["Zn", "1d", 0.5, 0.5, 0.5]], "relaxed_in": "r²SCAN", "starting_structure": "a calculated one from the Alexandria database"}, "values": {"plasma_frequency_eV": 4.93, "rms_fermi_velocity_1e5_m_per_s": 5.03, "resistivity_times_mean_free_path_1e-16_ohm_m2": 10.6, "lowest_plasma_frequency_eV": 3.45, "highest_plasma_frequency_eV": 5.53, "resistivity_times_mean_free_path_along_best_axis_1e-16_ohm_m2": 8.61, "resistivity_times_mean_free_path_along_worst_axis_1e-16_ohm_m2": 20.1}, "ground_state": {"method": "r²SCAN", "program": "dft", "energy_above_hull_meV_per_atom": 0, "magnetic_order": "none"}, "notes_on_the_results": {"notes": ["The plasma frequency is 5.53 eV in the ab plane and 3.45 along c, with a root mean square of 4.93. On their own k-mesh, these sums have 0.61 states per eV and atom at the Fermi level.", "The resistivity times λ is 8.61 × 10⁻¹⁶ Ω m² in the ab plane and 20.1 along c, with a harmonic mean of 10.6."]}, "run_times": {"this_property": ["r²SCAN single point with band energies, 4 runs (6 atoms, 432 k-points): from 12 s (bands at 84 k-points) to 21 s (bands at 320 k-points) on 4 vCPUs (AMD EPYC), summing to 70 s.", "r²SCAN single point with band energies (6 atoms, 432 k-points, bands at 484 k-points): 8 s on 16 vCPUs (AMD EPYC).", "BoltzTraP2, band interpolation and Boltzmann transport, 3 runs (6 atoms, 6 bands): from 8 s (84 irreducible k-points) to 9 s (207 irreducible k-points) on 4 vCPUs (AMD EPYC), summing to 25 s.", "Together these used 8.5 vCPU-minutes."]}}